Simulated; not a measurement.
{"formula": "La3Ni4Sn2", "space_group": "C2/m", "property": "Bader charges", "method": {"name": "r²SCAN, with Bader's analysis of the density", "program": "our DFT code", "known_error": "In our tests on over 100 crystals, our DFT code's and VASP's mean charges of an element differed by 0.01 e in the median, and by about 0.3 e at most, in perchlorates, where our DFT code's match a calculation with all the electrons."}, "notes": ["Sites are numbered by element in the order of the structure's list, and are given only where an element's atoms differ by 0.05 e or more.", "A Bader charge is not an oxidation state: in a salt it's usually smaller, and in an alloy it also counts how the atoms share the space.", "Our own script averages the atoms' charges, and gives any maximum of the density on a bond between two like atoms of a non-metal or metalloid to those atoms.", "Electrons between the atoms, as in an electride, count as an atom's unless the density has a maximum there.", "The values leave out spin–orbit coupling."], "values": {"mean_charges_e": {"La": 1.33, "Ni": -0.67, "Sn": -0.64}, "charges_of_unlike_sites_e": {"La1": 1.4, "La2": 1.29, "Ni1": -0.77, "Ni2": -0.57}, "mean_basin_volumes_Å3": {"La": 23.4, "Ni": 17.5, "Sn": 26.6}}, "structure": {"cell": {"a": 10.378, "b": 4.415, "c": 8.496, "beta": 96.4}, "sites": [["La", "2a", 0, 0, 0], ["La", "4i", 0.3696, 0, 0.6202], ["Ni", "4i", 0.0753, 0, 0.6242], ["Ni", "4i", 0.2486, 0, 0.9185], ["Sn", "4i", 0.3307, 0, 0.2158]], "relaxed_in": "r²SCAN", "starting_structure": "a calculated one from the Alexandria database"}, "ground_state": {"method": "r²SCAN", "program": "our DFT code", "energy_above_hull_meV_per_atom": 60, "magnetic_order": "none"}, "run_times": {"this_property": ["Our DFT code, r²SCAN single point with Bader charges (9 atoms, 480 k-points): 22 s on 16 vCPUs (AMD EPYC)."]}}